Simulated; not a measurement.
{"formula": "AgRhF4", "space_group": "C2/c", "property": "electronic permittivity and Born charges", "method": {"name": "HSE06 perturbation theory, with the ions held, on the structure from r²SCAN", "program": "dft", "known_error": "In our tests of HSE06 on 19 crystals without moments, the electronic permittivity was typically 2% from the measured one, and at worst 35% too low."}, "notes": ["The indices and the reflectance, at normal incidence, hold well below the gap and above the vibrations, and the polarisability is by Clausius and Mossotti's relation. A single permittivity is a mean over directions, and the single index and the reflectance follow from the mean electronic permittivity. The principal indices are listed lowest first, and the birefringence is their spread.", "Tensors have x along a and y in the plane of a and b, and a Born tensor is that of the atom at its site's listed position, with a row for each direction of the field. An element's sites are numbered in the structure's order.", "The structure's stability wasn't tested in HSE06.", "The remaining notes are on the crystal's structure and ground state.", "r²SCAN puts Cu's and Ag's filled d levels too high, so such a compound's gap is typically 1 to 2 eV too narrow, and can close."], "values": {"electronic_permittivity": 2.99, "refractive_index": 1.73, "principal_refractive_indices": [1.654, 1.69, 1.837], "birefringence": 0.182, "reflectance_below_the_gap": 0.071, "electronic_polarisability_Å3_per_formula_unit": 8.2, "electronic_permittivity_tensor": [[3.21, 0, -0.28], [0, 2.86, 0], [-0.28, 0, 2.9]], "born_charges_e": [{"site": "Ag", "mean": 1.39, "tensor": [[1.56, 0, 0.03], [0, 1.22, 0], [0.06, 0, 1.38]]}, {"site": "Rh", "mean": 2.84, "tensor": [[2.97, 0, -0.92], [0, 2.78, 0], [-1.0, 0, 2.76]]}, {"site": "F1", "mean": -1.02, "tensor": [[-1.35, 0.66, 0.08], [0.61, -1.11, -0.17], [0.15, -0.2, -0.59]]}, {"site": "F2", "mean": -1.1, "tensor": [[-0.92, 0.58, 0.36], [0.57, -0.89, -0.15], [0.32, -0.19, -1.48]]}]}, "structure": {"cell": {"a": 7.346, "b": 11.156, "c": 5.335, "beta": 127.99}, "sites": [["Ag", "4e", 0, 0.1803, 0.25], ["Rh", "4e", 0, 0.5668, 0.25], ["F", "8f", 0.1803, 0.3126, 0.7269], ["F", "8f", 0.1916, 0.4417, 0.2253]], "relaxed_in": "r²SCAN", "starting_structure": "a calculated one from the Alexandria database"}, "ground_state": {"method": "r²SCAN", "program": "dft", "energy_above_hull_meV_per_atom": 48, "magnetic_order": "none"}, "notes_on_the_results": {"notes": ["The remaining notes are on the crystal's structure and ground state.", "Another structure of this formula, one built by analogy with a form of LiCoF₄, in space group P2_1/c, lies 43 meV per atom below the crystal."]}, "run_times": {"this_property": ["HSE06 single point (12 atoms, 36 k-points): 13 s on 16 vCPUs (Intel Xeon).", "HSE06 DFPT permittivity and Born charges with their ground state (12 atoms, 36 k-points, further k-points of its own for the field's response): 2.5 min on 16 vCPUs (Intel Xeon).", "Together these used 44 vCPU-minutes."]}}